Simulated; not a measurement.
{"formula": "HfRhPdCu", "space_group": "Pmmm", "property": "optical response and colour of a metal", "method": {"name": "r²SCAN", "program": "dft", "known_error": "In our tests on 21 metals, its reflectance near 633 nm missed the measured one by 4 percentage points in the median, but by 19 to 28 in copper, TiN and AuAl₂, and in an earlier test by 38 in VN."}, "notes": ["The spectrum is that of independent particles, without local fields or spin–orbit coupling. The free electrons' damping isn't calculated, but taken as 0.1 eV. The transitions between bands are smeared by 0.1 eV, and their lifetimes, which would smooth peaks and dips, are left out.", "A reflectance is a flat surface's at normal incidence, and the colour is that of its mirror reflection in daylight. They and ε are means over polarisations. The film is free-standing and has that mean ε, and the sunlight is AM1.5G. The sphere is far smaller than the wavelength, and a value for a range is a mean over photon energy.", "r²SCAN puts the filled d bands of Cu too high, so any transitions from them begin too low, in a true metal by some tenths of an eV.", "The lowest plasmon is taken as the first energy at which ε₁ rises through zero with an ε₂ under 2, or under 5 if that zero is sharp. The strongest peak of energy loss can lie far higher. Over 8 eV ε₁ often grazes zero, so the plasmon can be many eV wide, and another zero could have counted. Its energy hasn't been tested against measurement."], "structure": {"cell": {"a": 3.649, "b": 3.918, "c": 4.156}, "sites": [["Hf", "1a", 0, 0, 0], ["Rh", "1f", 0.5, 0.5, 0], ["Pd", "1d", 0.5, 0, 0.5], ["Cu", "1g", 0, 0.5, 0.5]], "relaxed_in": "r²SCAN", "starting_structure": "a calculated one from the Alexandria database"}, "values": {"unscreened_plasma_energy_of_free_electrons_eV": 2.73, "least_unscreened_plasma_energy_over_polarisations_eV": 2.56, "polarisation_of_plasmon_and_onset": "along c", "lowest_plasmon_eV": 9.46, "interband_onset_eV": null, "reflectance_percent": {"450 nm": 62, "550 nm": 61, "633 nm": 57, "650 nm": 57}, "permittivity_at_633_nm": {"ε1": 27, "ε2": 33}, "interband_ε2": {"0.5 eV": 5.1, "0.75 eV": 7.5, "1 eV": 12, "1.25 eV": 16, "1.5 eV": 20, "2 eV": 34, "3 eV": 27, "5 eV": 9.1}, "colour_CIELAB": {"L*": 82, "a*": -2, "b*": -2, "C*": 3}, "sunlight_absorbed_by_an_opaque_piece_percent": 45, "daylight_through_a_10_nm_film_percent": 10, "width_of_hyperbolic_range_eV": 0.0, "absorption_of_a_small_sphere_in_water_um2_per_um3": {"400 to 700 nm": 6.8, "700 to 1350 nm": 1.8}, "mean_interband_ε2_from_800_to_2500_nm": 12}, "ground_state": {"method": "r²SCAN", "program": "dft", "energy_above_hull_meV_per_atom": 0, "magnetic_order": "none"}, "notes_on_the_results": {"notes": ["The free electrons' plasma energy is 2.73 eV (2.6 along a, 2.7 along b and 2.9 along c). The plasmon is given for light polarised along c, where the crystal conducts best. That polarisation's ε₁ first rises through zero at 0.47 eV, but with an ε₂ of 13 that is too damped to count as a plasmon. The lowest zero that is sharp, or has little loss, is the plasmon at 9.46 eV.", "Up to 8 eV, the mean ε₂ of the transitions between bands has a local peak of 41 at 2.3 eV. For light polarised along c, the ε₂ of the transitions between bands is already over 1 at 0.3 eV, the lowest energy that is looked at, so no onset is given. A clear window, in which it stays under 1 just above the plasmon, is looked for only where the plasmon lies under 5 eV.", "At 633 nm, depending on the polarisation, it reflects 60% along a, 56% along b and 57% along c, a contrast of 4 points.", "The absorption of a small sphere of it in water has no strong, clear peak between 0.5 and 5 eV, but rises to 59 μm² per μm³ by 5 eV. The sphere's plasmon needs ε₁ near −3.5 and a small ε₂.", "From 2.49 eV to 2.86 eV, ε₁ is negative for one polarisation and positive for another. But to count as hyperbolic it has to be larger in size than ε₂ in both, and no such range is 0.05 eV wide. Within that stretch it comes nearest at 2.61 eV, where ε is 3.4 + 40i along a, 4.2 + 37i along b and −3.9 + 32i along c."]}, "run_times": {"this_property": ["r²SCAN single point with independent-particle optics (4 atoms, 1,008 k-points, 504-point k-mesh for the optics, 76 bands, k·p interpolation between the k-points): 49 s on 4 vCPUs (AMD EPYC)."]}}